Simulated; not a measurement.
{"formula": "Ba2SrZr2O7", "space_group": "I4/mmm", "property": "spin–orbit splittings at the band edges", "method": {"name": "r²SCAN with spin–orbit coupling", "program": "dft", "known_error": "In our tests on 11 semiconductors with no atom heavier than tellurium, r²SCAN's split-off energies were typically 5% under the measured ones (in Carrier and Wei, arXiv:cond-mat/0403409), while its gaps are usually too narrow, and its spin splittings have had only one test against measurement (Sakano et al., arXiv:1205.3005)."}, "notes": ["The bands, and so the gap, were made self-consistent with spin–orbit coupling, with no atom moved.", "The crystal has an inversion, which with time reversal keeps every level twofold, so no band's spins are split.", "Coordinates of k are in the reciprocal axes of the conventional cell.", "The remaining notes are on the crystal's structure and ground state.", "The gap in r²SCAN is typically 20 to 30% too narrow, by our tests."], "values": {"r²SCAN_gap_without_the_coupling_eV": 3.81, "r²SCAN_gap_with_the_coupling_eV": 3.81, "valence_top_at": "zone-boundary point k = (0.5, 0.5, 0)", "conduction_bottom_at": "Γ", "valence_spin_splitting_meV": 0, "valence_spin_splitting_coefficient_α_eV_Å": 0, "conduction_spin_splitting_meV": 0, "conduction_spin_splitting_coefficient_α_eV_Å": 0}, "structure": {"cell": {"a": 4.175, "c": 21.731}, "sites": [["Ba", "4e", 0, 0, 0.1855], ["Sr", "2a", 0, 0, 0], ["Zr", "4e", 0, 0, 0.4044], ["O", "2b", 0, 0, 0.5], ["O", "4e", 0, 0, 0.3072], ["O", "8g", 0, 0.5, 0.0933]], "relaxed_in": "r²SCAN", "starting_structure": "a calculated one from the Alexandria database"}, "ground_state": {"method": "r²SCAN", "program": "dft", "energy_above_hull_meV_per_atom": 42, "magnetic_order": "none"}, "notes_on_the_results": {"notes": ["Without the coupling, neither edge is a threefold level that lies clear of the other bands, so no split-off energy is given."]}, "run_times": {"this_property": ["r²SCAN+SOC single point with band energies (12 atoms, 64 k-points, with a search for the band edges over many further k-points): 20 s on 16 vCPUs (AMD EPYC)."]}}